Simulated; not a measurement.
{"formula": "Sr2Sc2O5", "space_group": "C2/m", "property": "band gap", "method": {"name": "HSE06, without phonons or spin–orbit coupling, but for the values that name the coupling", "program": "dft"}, "notes": ["Coordinates of k are in the reciprocal axes of the conventional cell."], "structure": {"cell": {"a": 11.486, "b": 4.15, "c": 6.101, "beta": 114.1}, "sites": [["Sr", "4i", 0.3861, 0, 0.6888], ["Sc", "4i", 0.1429, 0, 0.8654], ["O", "2a", 0, 0, 0], ["O", "4i", 0.1483, 0, 0.5502], ["O", "4i", 0.3387, 0, 0.0712]], "relaxed_in": "r²SCAN", "starting_structure": "a calculated one from the Alexandria database"}, "values": {"band_gap_eV": 5.26, "gap_type": "indirect, but nearly direct", "valence_top_at": "zone-boundary point k = (0, 0, 0.5)", "conduction_bottom_at": "Γ", "least_direct_gap_eV": 5.29, "least_direct_gap_at": "Γ", "band_gap_with_spin_orbit_eV": 5.26}, "ground_state": {"method": "r²SCAN", "program": "dft", "energy_above_hull_meV_per_atom": 92, "band_gap_eV": 4.14, "magnetic_order": "none"}, "notes_on_the_results": {"notes": ["Spin–orbit coupling doesn't change the gap in r²SCAN on this structure, and so is taken not to change HSE06's."], "on_the_method": {"known_error": "In our tests on crystals other than halides to which it gave 4 to 6 eV, HSE06 missed 14 measured band gaps by 0.4 eV on average, nearly always too narrow, and 28 edges of absorption by as much, either way."}}, "run_times": {"this_property": ["HSE06 single point with band energies (9 atoms, 45 k-points, bands at 6 k-points): 12 s on 16 vCPUs (AMD EPYC).", "r²SCAN+SOC single point with band energies (9 atoms, 72 k-points, with a search for the band edges over many further k-points): 8 s on 16 vCPUs (AMD EPYC).", "Together these used 5.3 vCPU-minutes.", "Of these, the runs added for a study of the band edges with spin–orbit coupling (methods run: r²SCAN+SOC) used 2.1 vCPU-minutes.", "A calculation may also rest on runs that weren't added for it."]}}